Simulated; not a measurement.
{"material": "amorphous SiO₂/largely crystalline HfO₂ with an oxide layer of 75% Sm and 25% Al", "family": "dipole layers between amorphous silica and largely crystalline hafnia", "design": {"dopant": "Sm", "codopant": "Al", "share": 25}, "added_cations_1e14_per_cm2": {"Al": 1.81, "Sm": 5.44}, "method": "Learned potentials made this structure. NEP89 quenched the two films, and PET-MAD relaxed them, and then, with every mass set to 25 u, melted the middle of the stack at 5000 K, held it at 3200 K for 4.5 ps, cooled it to 1400 K in 9 ps and then to 100 K, and relaxed it. r²SCAN in our DFT code at 500 eV (PAW, Γ point, dipole correction) then relaxed it for up to 12 steps, towards 0.12 eV/Å. Atoms tagged 0 stayed where the potentials put them, and those tagged 2 moved as one body. The undoped stacks' and crystalline oxides' values were calculated beforehand in our DFT code, with the same PAW files. A threshold shift is the vacuum step of a blank, which is the same stack with a layer of HfO₂, less this stack's. The learned potential is poor for open 4f shells, so it melted Y in place of Sm, and only the DFT relaxation tells the two apart. There Sm is trivalent, with its 4f electrons held in the core, so their levels are left out of the gap.", "check_against_measurements": "This method missed its check: for six elements, differences between mean shifts were 0.32 V off, where 0.25 was allowed and predicting no change gives 0.44. That supports a large change's direction, and not its size. The other quantities are unchecked. Measured with Al alone, in other stacks: +40 mV for each 10¹⁴/cm² (Suarez-Segovia et al., IEEE Electron Device Letters), and +0.12 V for 0.56 nm of its oxide (Zheng et al., IEEE Transactions on Electron Devices, 2022). No measured shift was compared for Sm.", "limits": "There is no silicon channel, gate metal or fixed charge, and the layer was put at the interface by hand. The potentials have no explicit long-range electrostatics. PET-MAD's energies favour large dipoles more than r²SCAN's do, so it probably exaggerates differences between layers. The slab's free faces can set its gap. The melt's height is fixed by an assumed volume for each oxide, which the added thickness mostly repeats.", "note": "This is one small glass. Its step scatters from glass to glass by 0.6 to 1.2 V, depending on the layer, so only the mean of many is a prediction. A state's shares are as our DFT code divides it among the atoms, and another division would give other shares.", "caution": "Some of these results are doubtful; see the notes after them.", "zero_of_the_shifts": "The blank only adds HfO₂ to HfO₂, which should shift nothing, yet its vacuum step lies 0.26 ± 0.05 V from that of the stack with no layer, for an unknown cause. So the zero of these shifts is unsure by about that much, and those from the blank were mostly more negative than the measured ones.", "threshold_shift_of_all_cells_V": {"mean": -0.41, "standard_error": 0.08, "cells": 128, "mean_from_the_stack_with_no_layer": -0.145}, "r2SCAN": {"vacuum_step_hafnia_less_silica_eV": -1.837, "slab_gap_eV": 3.13, "highest_filled_state_shares": {"O": 0.94, "Si": 0.06, "Hf": 0.0, "Al": 0.0, "Sm": 0.0}, "lowest_empty_state_shares": {"O": 0.41, "Si": 0.0, "Hf": 0.59, "Al": 0.0, "Sm": 0.0}, "threshold_shift_V": 0.147, "largest_force_left_eV_per_angstrom": 0.089, "dopants": {"Al": {"effective_coordination_number": 3.96, "oxygen_bond_angstrom": 1.756, "share_of_its_oxygens_on_Si": 0.12, "share_of_its_oxygens_on_Hf": 0.62}, "Sm": {"effective_coordination_number": 5.79, "oxygen_bond_angstrom": 2.363, "share_of_its_oxygens_on_Si": 0.31, "share_of_its_oxygens_on_Hf": 0.69}}, "Si_O_Si_bridges": 43, "oxygens_on_one_Si": 10, "O_O_bonds": 0}, "structure_from_the_learned_potentials": {"cell_angstrom": [10.5, 10.5, 29.0], "elements": "O O O O O O O O O Si O O Si Si O Si Si Si O O O O O O O Si O O O O O Si O O O O O O O O O O Si Si Si O Si O O O Si O O O Si Si O O Si Si Si O Si O Si Si O O Si O Si Si O Hf O O O O O O O Hf Hf O O O Hf Hf O Hf O O O Hf Hf O Hf O O O Hf O O O O O O Hf O O O O Hf O O Hf O Hf Hf O O O O Hf O Hf O O O O O Hf O Hf Hf O Hf Hf O Hf O Hf O O O O Al O O O O Al Sm Sm Sm Sm O Sm O Sm O O O O", "tags": "10010001001010111010110111011000110111100011001000000010111011111011000022212112122111212112221111111212121121222111112212211211122222122122212211111111111111111111", "positions_angstrom": [[2.802, 0.137, 10.41], [7.977, 2.748, 6.906], [0.426, 9.484, 7.488], [9.571, 0.663, 17.744], [2.584, 2.646, 5.779], [4.185, 0.449, 6.24], [9.515, 9.741, 5.302], [4.228, 8.498, 10.396], [2.039, 4.202, 7.805], [7.746, 1.691, 8.102], [1.783, 1.468, 13.101], [6.371, 1.012, 7.645], [1.68, 0.97, 9.498], [0.568, 9.525, 5.862], [1.685, 5.851, 9.945], [5.184, 4.615, 9.589], [1.589, 6.697, 11.3], [9.56, 9.828, 8.276], [6.713, 8.512, 10.21], [1.297, 8.131, 5.365], [8.609, 5.932, 10.225], [0.344, 0.184, 9.586], [8.597, 4.931, 5.665], [8.536, 7.727, 12.006], [7.454, 2.106, 9.664], [6.071, 1.906, 10.505], [0.085, 3.268, 6.277], [8.503, 5.226, 12.831], [5.07, 5.228, 11.105], [8.351, 9.051, 7.521], [9.152, 0.88, 8.106], [5.559, 10.349, 6.898], [4.998, 2.998, 9.875], [0.184, 6.35, 11.989], [2.138, 6.81, 7.54], [1.634, 2.355, 10.462], [9.159, 9.091, 9.78], [6.345, 2.174, 12.116], [1.663, 8.33, 11.221], [9.245, 4.48, 8.249], [2.243, 1.184, 7.931], [7.773, 6.522, 7.616], [9.065, 6.236, 11.733], [3.047, 9.26, 11.166], [9.147, 3.828, 6.74], [1.614, 5.299, 5.482], [7.582, 9.63, 13.708], [8.038, 7.598, 5.279], [1.598, 0.23, 5.529], [6.657, 4.666, 8.876], [1.607, 3.85, 6.287], [4.051, 5.562, 8.798], [10.165, 6.702, 6.645], [6.602, 9.758, 5.758], [6.741, 2.122, 13.702], [1.216, 6.734, 6.205], [0.552, 3.658, 12.679], [3.132, 3.646, 12.18], [5.441, 9.355, 9.717], [2.69, 1.112, 6.362], [3.953, 5.022, 12.258], [7.786, 9.997, 12.12], [8.107, 8.884, 10.934], [3.399, 9.322, 12.764], [1.748, 2.748, 12.027], [8.066, 5.465, 8.796], [5.544, 0.377, 10.315], [4.683, 5.351, 13.658], [8.619, 6.443, 6.243], [5.19, 9.317, 8.13], [2.451, 5.576, 8.553], [8.099, 9.102, 5.909], [5.51, 3.938, 21.904], [4.04, 7.439, 23.291], [2.744, 2.192, 23.666], [1.707, 5.696, 20.071], [5.186, 9.188, 23.716], [1.829, 7.474, 17.812], [4.146, 2.343, 19.784], [8.039, 3.94, 21.714], [8.28, 2.635, 14.062], [6.626, 5.688, 22.194], [1.376, 2.192, 22.191], [1.666, 2.237, 20.09], [9.575, 3.683, 17.941], [4.507, 8.405, 16.736], [1.377, 9.19, 22.189], [0.392, 2.222, 18.48], [10.438, 2.188, 23.718], [3.014, 0.471, 19.572], [9.44, 2.122, 19.92], [2.745, 9.193, 23.664], [2.743, 5.695, 23.665], [4.04, 0.439, 23.294], [8.381, 3.952, 19.603], [4.113, 5.876, 19.172], [2.965, 4.049, 19.498], [1.662, 3.85, 18.042], [2.918, 3.018, 15.266], [4.118, 9.014, 19.557], [5.849, 5.52, 18.119], [2.79, 7.44, 21.706], [1.661, 0.585, 18.138], [5.185, 5.688, 23.716], [6.639, 8.374, 14.224], [7.994, 5.692, 23.67], [6.866, 2.091, 20.063], [5.628, 2.171, 18.443], [0.26, 3.941, 21.904], [6.836, 9.226, 19.981], [0.261, 7.441, 21.903], [10.438, 9.19, 23.716], [9.291, 7.44, 23.296], [9.387, 5.753, 19.495], [9.026, 9.524, 14.51], [5.567, 9.314, 18.214], [2.886, 6.313, 12.24], [9.672, 4.123, 14.054], [4.039, 3.938, 23.294], [8.04, 0.44, 21.712], [4.423, 0.54, 18.06], [7.996, 2.192, 23.671], [8.041, 7.439, 21.712], [4.413, 4.229, 15.482], [9.351, 9.207, 19.669], [6.627, 2.191, 22.196], [1.634, 9.162, 20.018], [0.08, 2.781, 15.351], [6.886, 5.708, 19.969], [2.79, 0.441, 21.708], [5.512, 0.441, 21.904], [9.292, 0.439, 23.295], [0.261, 0.44, 21.9], [1.375, 5.692, 22.19], [2.809, 7.415, 19.671], [5.186, 2.189, 23.721], [6.628, 9.19, 22.194], [8.242, 0.432, 19.558], [5.514, 7.439, 21.903], [9.29, 3.94, 23.298], [7.995, 9.193, 23.669], [8.246, 7.466, 19.486], [2.787, 3.941, 21.71], [10.437, 5.691, 23.719], [6.259, 5.626, 16.144], [5.735, 2.888, 14.674], [2.975, 7.564, 16.477], [6.907, 0.472, 17.961], [4.545, 3.824, 17.602], [9.376, 7.552, 17.542], [3.508, 6.032, 15.865], [1.594, 1.995, 14.848], [1.335, 9.608, 13.682], [9.212, 1.028, 15.586], [0.35, 9.273, 18.124], [0.127, 5.554, 17.616], [2.373, 8.265, 14.975], [4.377, 7.607, 14.082], [0.903, 0.384, 15.32], [7.907, 7.018, 15.823], [6.954, 3.812, 18.19], [6.941, 0.56, 14.288], [6.79, 7.485, 17.977], [9.579, 5.557, 15.513]]}, "structure_after_r2SCAN": {"cell_angstrom": [10.5, 10.5, 29.0], "elements": "O O O O O O O O O Si O O Si Si O Si Si Si O O O O O O O Si O O O O O Si O O O O O O O O O O Si Si Si O Si O O O Si O O O Si Si O O Si Si Si O Si O Si Si O O Si O Si Si O Hf O O O O O O O Hf Hf O O O Hf Hf O Hf O O O Hf Hf O Hf O O O Hf O O O O O O Hf O O O O Hf O O Hf O Hf Hf O O O O Hf O Hf O O O O O Hf O Hf Hf O Hf Hf O Hf O Hf O O O O Al O O O O Al Sm Sm Sm Sm O Sm O Sm O O O O", "tags": "10010001001010111010110111011000110111100011001000000010111011111011000022212112122111212112221111111212121121222111112212211211122222122122212211111111111111111111", "positions_angstrom": [[2.808, 0.145, 10.29], [7.977, 2.748, 6.906], [0.426, 9.484, 7.488], [9.72, 1.027, 17.512], [2.584, 2.646, 5.779], [4.185, 0.449, 6.24], [9.515, 9.741, 5.302], [4.245, 8.49, 10.385], [2.039, 4.202, 7.805], [7.746, 1.691, 8.102], [1.609, 1.49, 12.968], [6.371, 1.012, 7.645], [1.643, 0.972, 9.449], [0.568, 9.525, 5.862], [1.612, 5.784, 9.906], [5.173, 4.591, 9.525], [1.548, 6.7, 11.21], [9.56, 9.828, 8.276], [6.729, 8.539, 10.196], [1.297, 8.131, 5.365], [8.588, 6.006, 10.206], [0.317, 0.175, 9.6], [8.597, 4.931, 5.665], [8.592, 7.866, 11.99], [7.43, 2.117, 9.655], [6.004, 1.93, 10.422], [0.085, 3.268, 6.277], [8.392, 5.411, 12.815], [5.069, 5.166, 11.046], [8.351, 9.051, 7.521], [9.152, 0.88, 8.106], [5.559, 10.349, 6.898], [4.938, 2.974, 9.72], [0.158, 6.417, 11.96], [2.138, 6.81, 7.54], [1.577, 2.37, 10.352], [9.218, 9.005, 9.721], [6.17, 2.325, 12.014], [1.644, 8.312, 11.019], [9.245, 4.48, 8.249], [2.243, 1.184, 7.931], [7.773, 6.522, 7.616], [9.036, 6.344, 11.701], [3.006, 9.269, 11.045], [9.147, 3.828, 6.74], [1.614, 5.299, 5.482], [7.459, 9.803, 13.444], [8.038, 7.598, 5.279], [1.598, 0.23, 5.529], [6.657, 4.666, 8.876], [1.607, 3.85, 6.287], [4.051, 5.562, 8.798], [10.165, 6.702, 6.645], [6.602, 9.758, 5.758], [6.594, 2.283, 13.578], [1.216, 6.734, 6.205], [0.461, 3.73, 12.467], [3.058, 3.627, 12.069], [5.442, 9.364, 9.709], [2.69, 1.112, 6.362], [3.89, 4.99, 12.126], [7.862, 10.187, 11.906], [8.139, 8.95, 10.851], [3.276, 9.391, 12.633], [1.652, 2.77, 11.905], [8.066, 5.465, 8.796], [5.524, 0.382, 10.308], [4.619, 5.301, 13.514], [8.619, 6.443, 6.243], [5.19, 9.317, 8.13], [2.451, 5.576, 8.553], [8.099, 9.102, 5.909], [5.66, 4.277, 21.436], [4.19, 7.778, 22.823], [2.895, 2.531, 23.198], [1.867, 6.009, 19.622], [5.337, 9.527, 23.248], [1.928, 7.76, 17.497], [4.316, 2.618, 19.338], [8.19, 4.279, 21.246], [8.121, 2.82, 13.896], [6.777, 6.027, 21.726], [1.526, 2.53, 21.723], [1.833, 2.565, 19.653], [9.703, 4.009, 17.548], [4.537, 8.586, 16.284], [1.527, 9.529, 21.721], [0.524, 2.576, 18.088], [10.588, 2.527, 23.25], [3.173, 0.796, 19.095], [9.58, 2.497, 19.558], [2.896, 9.532, 23.196], [2.894, 6.034, 23.197], [4.19, 0.777, 22.826], [8.494, 4.293, 19.141], [4.251, 6.228, 18.714], [3.134, 4.358, 19.06], [1.838, 4.141, 17.618], [2.755, 3.008, 15.064], [4.294, 9.317, 19.055], [5.956, 5.857, 17.641], [2.94, 7.779, 21.238], [1.872, 1.018, 17.634], [5.335, 6.027, 23.248], [6.497, 8.545, 13.769], [8.145, 6.03, 23.202], [7.006, 2.396, 19.569], [5.783, 2.475, 17.968], [0.41, 4.28, 21.436], [6.96, 9.601, 19.472], [0.411, 7.78, 21.435], [10.589, 9.529, 23.248], [9.441, 7.779, 22.828], [9.506, 6.095, 19.084], [8.807, 9.568, 14.37], [5.705, 9.594, 17.698], [2.862, 6.309, 12.11], [9.647, 4.192, 13.876], [4.189, 4.277, 22.826], [8.19, 0.779, 21.244], [4.616, 0.835, 17.588], [8.146, 2.531, 23.203], [8.192, 7.778, 21.244], [4.18, 4.278, 15.266], [9.499, 9.514, 19.201], [6.778, 2.529, 21.728], [1.822, 9.548, 19.548], [-0.032, 2.817, 15.17], [7.01, 6.036, 19.498], [2.94, 0.78, 21.24], [5.662, 0.779, 21.436], [9.443, 0.778, 22.827], [0.412, 0.779, 21.432], [1.525, 6.031, 21.722], [2.978, 7.75, 19.246], [5.337, 2.528, 23.253], [6.778, 9.529, 21.726], [8.411, 0.753, 19.128], [5.664, 7.778, 21.435], [9.44, 4.278, 22.83], [8.146, 9.532, 23.201], [8.395, 7.804, 18.989], [2.938, 4.279, 21.242], [10.587, 6.029, 23.251], [6.245, 5.989, 15.684], [5.619, 2.934, 14.66], [3.006, 7.724, 16.157], [7.139, 0.785, 17.358], [4.613, 4.115, 17.291], [9.472, 7.868, 17.076], [3.376, 6.117, 15.654], [1.442, 1.938, 14.728], [1.083, 9.598, 13.425], [8.883, 1.161, 15.466], [0.532, 9.628, 17.516], [0.346, 5.902, 17.213], [2.182, 8.32, 14.757], [4.394, 7.656, 13.822], [0.704, 0.348, 15.202], [8.055, 7.255, 15.272], [7.074, 4.144, 17.691], [6.813, 0.692, 14.058], [6.902, 7.809, 17.502], [9.767, 5.722, 15.159]]}, "notes_on_the_results": {"known_limit": "Where our DFT code holds a lanthanide's 4f shell in the core, it uses pslibrary's PAW files with an added f projector. That projector was set by agreement with VASP, so a repeat in VASP isn't wholly independent. "}, "run_times": ["melt and quench of 2 cells with the learned potential PET-MAD, 64 runs (164 atoms): 2,030 to 4,439 s each on 4 vCPUs (AMD EPYC, Intel Xeon).", "r²SCAN relaxation in our DFT code, 128 runs (164 atoms): 111 to 1,265 s each on 16 vCPUs (AMD EPYC, Intel Xeon).", "HSE06 single point in our DFT code, 4 runs (164 atoms): 467 to 897 s each on 16 vCPUs (AMD EPYC, Intel Xeon)."]}